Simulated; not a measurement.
{"formula": "Ca4Ti4GeSi3O20", "space_group": "P1", "property": "Raman spectrum", "method": {"name": "harmonic modes at Γ, from force constants, Born charges and Raman tensors by perturbation theory in r²SCAN, with Placzek's formula for a powder's areas at 532 nm and 300 K, off resonance", "program": "The DFT code, with our own scripts for the modes, their symmetries and their areas", "known_error": "In our tests on 40 insulators, half of 110 measured Raman lines were met within 1.4%, and nine in ten within 7%; the line of largest area was the one that is measured strongest in 8 of 10 crystals (whose spectra we took from memory), and no efficiency was set against a measured one."}, "notes": ["Strongest means of largest area. Widths aren't calculated, and a narrow line may stand taller.", "Only a few kinds of bond are examined in naming a mode's motion, so it may also stretch others.", "Stability away from Γ wasn't calculated.", "The remaining notes are on the crystal's structure and ground state.", "The crystal's structure is within 0.1 Å of space group P2.", "In a wide-gap oxide of Ti, V, Nb, Ta, Mo or W, the gap in r²SCAN is typically 0 to 15% below the measured edge of absorption, by our tests."], "structure": {"cell": {"a": 6.599, "b": 7.066, "c": 8.742, "alpha": 90.02, "beta": 89.99, "gamma": 113.81}, "sites": [["Ca", "1a", 0, 0, 0], ["Ca", "1a", -0.0002, 0.5005, 0.6539], ["Ca", "1a", 0.5004, 0.9967, 0.4959], ["Ca", "1a", 0.5003, 0.497, 0.1569], ["Ti", "1a", -0.0013, 0.2523, 0.3237], ["Ti", "1a", 0.0009, 0.7489, 0.3231], ["Ti", "1a", 0.4978, 0.7426, 0.8293], ["Ti", "1a", 0.5023, 0.246, 0.8262], ["Ge", "1a", 0.0004, 0.9999, 0.6447], ["Si", "1a", 0.0001, 0.4996, 0.0062], ["Si", "1a", 0.4997, 0.4988, 0.508], ["Si", "1a", 0.4998, 0.9988, 0.1447], ["O", "1a", -0.0003, 0.4995, 0.3937], ["O", "1a", -0.0003, 0.9994, 0.2588], ["O", "1a", 0.0999, 0.3663, 0.113], ["O", "1a", 0.1097, 0.8569, 0.5345], ["O", "1a", 0.1848, 0.6587, 0.8908], ["O", "1a", 0.1896, 0.1731, 0.7719], ["O", "1a", 0.3129, 0.3405, 0.3923], ["O", "1a", 0.3143, 0.8393, 0.2599], ["O", "1a", 0.3997, 0.1322, 0.0392], ["O", "1a", 0.4007, 0.6324, 0.6149], ["O", "1a", 0.4995, 0.4993, 0.8994], ["O", "1a", 0.4998, 0.9994, 0.7568], ["O", "1a", 0.5988, 0.365, 0.6143], ["O", "1a", 0.6004, 0.8656, 0.0396], ["O", "1a", 0.6849, 0.1588, 0.26], ["O", "1a", 0.6863, 0.6581, 0.3927], ["O", "1a", 0.8111, 0.8263, 0.7714], ["O", "1a", 0.815, 0.3409, 0.8907], ["O", "1a", 0.8907, 0.1426, 0.5347], ["O", "1a", 0.8998, 0.6325, 0.1131]], "relaxed_in": "r²SCAN", "starting_structure": "a calculated one from the Materials Project"}, "values": {"lines_allowed_by_symmetry": 93, "strongest_line_cm-1": 51, "strongest_line_percent_of_area": 53, "strongest_line_efficiency_1e-9_per_cm_per_sr": 1600, "total_efficiency_1e-9_per_cm_per_sr": 3100, "lines": [{"frequency_cm-1": 51, "symmetry": "A", "area_percent_of_strongest": 100, "kinetic_energy_and_motion": "Ti 63%, Ca 34%"}, {"frequency_cm-1": 77, "symmetry": "A", "area_percent_of_strongest": "<1", "kinetic_energy_and_motion": "Ca 77%, O 19%"}, {"frequency_cm-1": 80, "symmetry": "A", "area_percent_of_strongest": 4, "kinetic_energy_and_motion": "Ca 59%, O 22%"}, {"frequency_cm-1": 85, "symmetry": "A", "area_percent_of_strongest": 3, "kinetic_energy_and_motion": "Ti 37%, Ca 33%, O 25%"}, {"frequency_cm-1": 95, "symmetry": "A", "area_percent_of_strongest": 13, "kinetic_energy_and_motion": "Ti 56%, Ca 35%"}, {"frequency_cm-1": 106, "symmetry": "A", "area_percent_of_strongest": 2, "kinetic_energy_and_motion": "Ca 48%, Ti 26%, O 25%"}, {"frequency_cm-1": 116, "symmetry": "A", "area_percent_of_strongest": 12, "kinetic_energy_and_motion": "Ca 63%, Ti 26%"}, {"frequency_cm-1": 134, "symmetry": "A", "area_percent_of_strongest": "<1", "kinetic_energy_and_motion": "O 50%, Ge 23%, Ca 17%"}, {"frequency_cm-1": 152, "symmetry": "A", "area_percent_of_strongest": 2, "kinetic_energy_and_motion": "O 62%, Ti 20%"}, {"frequency_cm-1": 159, "symmetry": "A", "area_percent_of_strongest": "<1", "kinetic_energy_and_motion": "O 34%, Ca 29%, Ti 18%"}, {"frequency_cm-1": 163, "symmetry": "A", "area_percent_of_strongest": 1, "kinetic_energy_and_motion": "O 47%, Ca 25%, Ge 15%"}, {"frequency_cm-1": 165, "symmetry": "A", "area_percent_of_strongest": "<1", "kinetic_energy_and_motion": "O 50%, Ti 29%, Ca 16%"}, {"frequency_cm-1": 169, "symmetry": "A", "area_percent_of_strongest": "<1", "kinetic_energy_and_motion": "O 47%, Ca 31%"}, {"frequency_cm-1": 172, "symmetry": "A", "area_percent_of_strongest": 2, "kinetic_energy_and_motion": "O 51%, Ca 24%"}, {"frequency_cm-1": 181, "symmetry": "A", "area_percent_of_strongest": "<1", "kinetic_energy_and_motion": "O 46%, Si 18%, Ca 16%"}, {"frequency_cm-1": 185, "symmetry": "A", "area_percent_of_strongest": 2, "kinetic_energy_and_motion": "O 51%, Ca 20%, Ti 16%"}, {"frequency_cm-1": 193, "symmetry": "A", "area_percent_of_strongest": 1, "kinetic_energy_and_motion": "Ca 49%, O 42%"}, {"frequency_cm-1": 204, "symmetry": "A", "area_percent_of_strongest": 2, "kinetic_energy_and_motion": "O 59%, Ca 21%, Ge 15%"}, {"frequency_cm-1": 212, "symmetry": "A", "area_percent_of_strongest": "<1", "kinetic_energy_and_motion": "Ti 50%, O 17%"}, {"frequency_cm-1": 217, "symmetry": "A", "area_percent_of_strongest": "<1", "kinetic_energy_and_motion": "O 50%, Ca 44%"}, {"frequency_cm-1": 223, "symmetry": "A", "area_percent_of_strongest": 2, "kinetic_energy_and_motion": "Ca 52%, O 43%"}, {"frequency_cm-1": 234, "symmetry": "A", "area_percent_of_strongest": "<1", "kinetic_energy_and_motion": "O 31%, Ca 28%, Ti 27%"}, {"frequency_cm-1": 238, "symmetry": "A", "area_percent_of_strongest": "<1", "kinetic_energy_and_motion": "O 48%, Ca 29%, Ti 18%"}, {"frequency_cm-1": 243, "symmetry": "A", "area_percent_of_strongest": 1, "kinetic_energy_and_motion": "O 59%, Ti 24%"}, {"frequency_cm-1": 246, "symmetry": "A", "area_percent_of_strongest": "<1", "kinetic_energy_and_motion": "O 75%"}, {"frequency_cm-1": 250, "symmetry": "A", "area_percent_of_strongest": "<1", "kinetic_energy_and_motion": "O 50%, Ti 27%"}, {"frequency_cm-1": 254, "symmetry": "A", "area_percent_of_strongest": "<1", "kinetic_energy_and_motion": "O 46%, Ca 38%"}, {"frequency_cm-1": 255, "symmetry": "A", "area_percent_of_strongest": "<1", "kinetic_energy_and_motion": "O 70%, Ti 16%"}, {"frequency_cm-1": 262, "symmetry": "A", "area_percent_of_strongest": "<1", "kinetic_energy_and_motion": "O 66%, Ca 16%"}, {"frequency_cm-1": 265, "symmetry": "A", "area_percent_of_strongest": "<1", "kinetic_energy_and_motion": "O 68%"}, {"frequency_cm-1": 275, "symmetry": "A", "area_percent_of_strongest": "<1", "kinetic_energy_and_motion": "O 81%"}, {"frequency_cm-1": 282, "symmetry": "A", "area_percent_of_strongest": "<1", "kinetic_energy_and_motion": "Ca 58%, O 35%"}, {"frequency_cm-1": 285, "symmetry": "A", "area_percent_of_strongest": 2, "kinetic_energy_and_motion": "O 74%"}, {"frequency_cm-1": 293, "symmetry": "A", "area_percent_of_strongest": "<1", "kinetic_energy_and_motion": "Ti 42%, O 37%"}, {"frequency_cm-1": 297, "symmetry": "A", "area_percent_of_strongest": "<1", "kinetic_energy_and_motion": "O 69%, Ti 19%"}, {"frequency_cm-1": 298, "symmetry": "A", "area_percent_of_strongest": "<1", "kinetic_energy_and_motion": "O 67%, Ca 17%"}, {"frequency_cm-1": 298, "symmetry": "A", "area_percent_of_strongest": "<1", "kinetic_energy_and_motion": "O 49%, Ti 37%"}, {"frequency_cm-1": 304, "symmetry": "A", "area_percent_of_strongest": "<1", "kinetic_energy_and_motion": "O 72%"}, {"frequency_cm-1": 313, "symmetry": "A", "area_percent_of_strongest": "<1", "kinetic_energy_and_motion": "O 61%, Ti 20%"}, {"frequency_cm-1": 315, "symmetry": "A", "area_percent_of_strongest": "<1", "kinetic_energy_and_motion": "O 70%"}, {"frequency_cm-1": 319, "symmetry": "A", "area_percent_of_strongest": "<1", "kinetic_energy_and_motion": "O 69%"}, {"frequency_cm-1": 323, "symmetry": "A", "area_percent_of_strongest": "<1", "kinetic_energy_and_motion": "O 73%, Ti 17%"}, {"frequency_cm-1": 329, "symmetry": "A", "area_percent_of_strongest": "<1", "kinetic_energy_and_motion": "Ti 51%, O 42%"}, {"frequency_cm-1": 330, "symmetry": "A", "area_percent_of_strongest": "<1", "kinetic_energy_and_motion": "O 80%"}, {"frequency_cm-1": 336, "symmetry": "A", "area_percent_of_strongest": "<1", "kinetic_energy_and_motion": "O 63%, Ti 20%"}, {"frequency_cm-1": 345, "symmetry": "A", "area_percent_of_strongest": "<1", "kinetic_energy_and_motion": "O 82%"}, {"frequency_cm-1": 347, "symmetry": "A", "area_percent_of_strongest": "<1", "kinetic_energy_and_motion": "O 69%, Ti 17%"}, {"frequency_cm-1": 351, "symmetry": "A", "area_percent_of_strongest": 1, "kinetic_energy_and_motion": "O 82%"}, {"frequency_cm-1": 366, "symmetry": "A", "area_percent_of_strongest": "<1", "kinetic_energy_and_motion": "O 82%"}, {"frequency_cm-1": 368, "symmetry": "A", "area_percent_of_strongest": "<1", "kinetic_energy_and_motion": "O 89%"}, {"frequency_cm-1": 374, "symmetry": "A", "area_percent_of_strongest": 1, "kinetic_energy_and_motion": "O 87%"}, {"frequency_cm-1": 393, "symmetry": "A", "area_percent_of_strongest": "<1", "kinetic_energy_and_motion": "O 78%, Ti 20%"}, {"frequency_cm-1": 402, "symmetry": "A", "area_percent_of_strongest": "<1", "kinetic_energy_and_motion": "O 68%, Ti 28%"}, {"frequency_cm-1": 413, "symmetry": "A", "area_percent_of_strongest": "<1", "kinetic_energy_and_motion": "O 70%"}, {"frequency_cm-1": 418, "symmetry": "A", "area_percent_of_strongest": 4, "kinetic_energy_and_motion": "O 88%"}, {"frequency_cm-1": 430, "symmetry": "A", "area_percent_of_strongest": "<1", "kinetic_energy_and_motion": "O 89%"}, {"frequency_cm-1": 435, "symmetry": "A", "area_percent_of_strongest": "<1", "kinetic_energy_and_motion": "O 79%, Ti 18%"}, {"frequency_cm-1": 442, "symmetry": "A", "area_percent_of_strongest": 5, "kinetic_energy_and_motion": "O 93%"}, {"frequency_cm-1": 452, "symmetry": "A", "area_percent_of_strongest": "<1", "kinetic_energy_and_motion": "O 89%"}, {"frequency_cm-1": 459, "symmetry": "A", "area_percent_of_strongest": "<1", "kinetic_energy_and_motion": "O 85%"}, {"frequency_cm-1": 469, "symmetry": "A", "area_percent_of_strongest": "<1", "kinetic_energy_and_motion": "O 83%"}, {"frequency_cm-1": 476, "symmetry": "A", "area_percent_of_strongest": "<1", "kinetic_energy_and_motion": "O 88%"}, {"frequency_cm-1": 488, "symmetry": "A", "area_percent_of_strongest": "<1", "kinetic_energy_and_motion": "O 66%, Si 29%"}, {"frequency_cm-1": 494, "symmetry": "A", "area_percent_of_strongest": 2, "kinetic_energy_and_motion": "O 87%"}, {"frequency_cm-1": 510, "symmetry": "A", "area_percent_of_strongest": "<1", "kinetic_energy_and_motion": "O 88%"}, {"frequency_cm-1": 523, "symmetry": "A", "area_percent_of_strongest": "<1", "kinetic_energy_and_motion": "O 75%, Si 21%"}, {"frequency_cm-1": 543, "symmetry": "A", "area_percent_of_strongest": "<1", "kinetic_energy_and_motion": "O 66%, Si 22%"}, {"frequency_cm-1": 546, "symmetry": "A", "area_percent_of_strongest": "<1", "kinetic_energy_and_motion": "O 71%, Si 22%"}, {"frequency_cm-1": 550, "symmetry": "A", "area_percent_of_strongest": "<1", "kinetic_energy_and_motion": "O 75%, Si 19%"}, {"frequency_cm-1": 555, "symmetry": "A", "area_percent_of_strongest": "<1", "kinetic_energy_and_motion": "O 72%, Si 22%"}, {"frequency_cm-1": 560, "symmetry": "A", "area_percent_of_strongest": "<1", "kinetic_energy_and_motion": "O 72%, Si 19%"}, {"frequency_cm-1": 562, "symmetry": "A", "area_percent_of_strongest": "<1", "kinetic_energy_and_motion": "O 72%, Si 20%"}, {"frequency_cm-1": 565, "symmetry": "A", "area_percent_of_strongest": 3, "kinetic_energy_and_motion": "O 76%, Si 20%"}, {"frequency_cm-1": 583, "symmetry": "A", "area_percent_of_strongest": "<1", "kinetic_energy_and_motion": "Ti 56%, O 40%"}, {"frequency_cm-1": 601, "symmetry": "A", "area_percent_of_strongest": "<1", "kinetic_energy_and_motion": "Ti 61%, O 37%"}, {"frequency_cm-1": 708, "symmetry": "A", "area_percent_of_strongest": "<1", "kinetic_energy_and_motion": "O 88%"}, {"frequency_cm-1": 726, "symmetry": "A", "area_percent_of_strongest": 1, "kinetic_energy_and_motion": "O 87%"}, {"frequency_cm-1": 760, "symmetry": "A", "area_percent_of_strongest": "<1", "kinetic_energy_and_motion": "O 83%"}, {"frequency_cm-1": 774, "symmetry": "A", "area_percent_of_strongest": "<1", "kinetic_energy_and_motion": "O 81%"}, {"frequency_cm-1": 785, "symmetry": "A", "area_percent_of_strongest": "<1", "kinetic_energy_and_motion": "O 82%"}, {"frequency_cm-1": 832, "symmetry": "A", "area_percent_of_strongest": "<1", "kinetic_energy_and_motion": "O 97%"}, {"frequency_cm-1": 847, "symmetry": "A", "area_percent_of_strongest": "<1", "kinetic_energy_and_motion": "O 58%, Si 41%; stretches Si–O"}, {"frequency_cm-1": 863, "symmetry": "A", "area_percent_of_strongest": "<1", "kinetic_energy_and_motion": "O 74%, Si 25%; stretches Si–O"}, {"frequency_cm-1": 866, "symmetry": "A", "area_percent_of_strongest": "<1", "kinetic_energy_and_motion": "O 60%, Si 40%; stretches Si–O"}, {"frequency_cm-1": 870, "symmetry": "A", "area_percent_of_strongest": "<1", "kinetic_energy_and_motion": "O 86%; stretches Si–O"}, {"frequency_cm-1": 871, "symmetry": "A", "area_percent_of_strongest": "<1", "kinetic_energy_and_motion": "O 62%, Si 37%; stretches Si–O"}, {"frequency_cm-1": 883, "symmetry": "A", "area_percent_of_strongest": "<1", "kinetic_energy_and_motion": "O 91%; stretches Si–O"}, {"frequency_cm-1": 886, "symmetry": "A", "area_percent_of_strongest": "<1", "kinetic_energy_and_motion": "O 62%, Si 38%; stretches Si–O"}, {"frequency_cm-1": 897, "symmetry": "A", "area_percent_of_strongest": "<1", "kinetic_energy_and_motion": "O 76%, Si 22%; stretches Si–O"}, {"frequency_cm-1": 919, "symmetry": "A", "area_percent_of_strongest": "<1", "kinetic_energy_and_motion": "O 77%, Si 22%; stretches Si–O"}, {"frequency_cm-1": 949, "symmetry": "A", "area_percent_of_strongest": "<1", "kinetic_energy_and_motion": "O 77%, Si 23%; stretches Si–O"}, {"frequency_cm-1": 972, "symmetry": "A", "area_percent_of_strongest": "<1", "kinetic_energy_and_motion": "O 72%, Si 27%; stretches Si–O"}, {"frequency_cm-1": 992, "symmetry": "A", "area_percent_of_strongest": "<1", "kinetic_energy_and_motion": "O 63%, Si 36%; stretches Si–O"}], "optical_modes_by_where_symmetry_allows_them": {"Raman and infrared": "93A"}, "mean_electronic_permittivity": 4.15}, "ground_state": {"method": "r²SCAN", "program": "dft", "energy_above_hull_meV_per_atom": 1, "magnetic_order": "none"}, "notes_on_the_results": {"notes": ["In the vibration at 51 cm⁻¹, with the largest move of an atom taken as 0.1 Å, the first-order changes of length include −0.09 to +0.09 Å for Ti–O (1.83 to 2.03 Å long, and changing most at 1.88) and −0.06 to +0.08 Å for Ca–O (2.25 to 2.63 Å long, and changing most at 2.63).", "For the three strongest lines, the sites with at least 15% of the kinetic energy are: Ti1 (17%) and Ti2 (17%) in the A line at 51 cm⁻¹; Ti3 (20%), Ti4 (20%) and Ca1 (15%) in the A line at 95 cm⁻¹; Ca2 (28%) and Ca1 (21%) in the A line at 116 cm⁻¹. An element's sites are numbered in the structure's order.", "Polar modes are given at their transverse frequencies, with only the Raman area that is scattered within about 15 cm⁻¹ of those. Their longitudinal and oblique waves scatter at other frequencies, up to 1011 cm⁻¹, and are left out of the lines, the total and the shares."]}, "run_times": {"this_property": ["r²SCAN DFPT Γ-point phonons, permittivity and Born charges with their ground state (32 atoms, 24 k-points, further k-points of its own for the field's response): 4.0 min on 16 vCPUs (Intel Xeon).", "r²SCAN DFPT Γ-point phonons with their ground state (32 atoms, 120 k-points): 23 min on 16 vCPUs (Intel Xeon).", "r²SCAN DFPT Raman tensors and χ⁽²⁾ with their ground state (32 atoms, 18 k-points, 80-point k-mesh for the density and further k-points of its own for the field's response): 18 min on 16 vCPUs (AMD EPYC).", "Together these used 12 vCPU-hours."]}}